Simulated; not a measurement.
{"material": "amorphous La₅₉Si₄₁ oxide", "family": "amorphous high-κ oxides", "design": {"base": "La", "second": "Si", "second_percent": 41, "third": null, "third_percent": 0, "fourth": null, "fourth_percent": 0, "nitrogen": 0}, "nominal_atomic_percent": {"La": 21.81, "O": 63.03, "Si": 15.16}, "method": "One cell of this glass, which learned potentials quenched from the melt and DFT then relaxed. One cell's values scatter about the glass's. Springs kept the hot anions from pairing. So fast a quench leaves more disorder than a real glass has, and the composition may really crystallise or unmix. VASP then calculated the cells in r²SCAN+rVV10 at one k-point, without spin. A cell counts as relaxed if no force is over 0.15 eV/Å. A learned potential proposes how the ions follow a strain or a field, and directions in which it slides are pinned. That can leave one cell's modulus a fifth too high. The moduli are Voigt's averages, an upper bound. Neighbours are counted within 1.32 times the cation's usual distance to its three nearest anions, and their means are over the cations. The mean bond length averages each kind of bond's median. The formation energy is from the elements' crystals and molecules, whose runs had their own cutoff and k-meshes, with no correction. The electrons' responses are plain r²SCAN's. The spectrum is of independent electrons on a finer mesh, with the empty bands raised by HSE06's shift. Tauc's line is fitted where α is 30,000 to 200,000 per cm, and no gap is given where it ends well below the cells' lowest transitions. The index is at 633 nm, from ε∞ in a finite field, with that spectrum's dispersion.", "check_against_measurements": {"summary": "Against measurements on dense films and bulk glasses of oxides and oxynitrides, this method's mean error, and its root-mean-square error in a change, were: density 1% low and 5% (45 cases); Young's modulus 18% low and 21% (29 cases); index 1% high and 3% (34 cases); dielectric constant κ 3% low and 37% (76 cases); Tauc gap 13% low and 23% (31 cases, and 1 with no value). Over amorphous materials of all sorts, they were 1% high and 2% for 50 bond lengths, and 1% high and 13% for 53 coordination numbers. No formation energy or thermal conductivity was compared.", "properties": {"density": {"bar": "met", "least_change_taken_as_resolved": "12%"}, "Young's modulus": {"bar": "missed, with an error in a change of 21% (23% among films), against a bar of 11% and 64% for predicting no change", "least_change_taken_as_resolved": "26%"}, "refractive index": {"bar": "missed, with an error in a change of 4.1% among films, against a bar of 3.5% and 19% for predicting no change", "least_change_taken_as_resolved": "7%"}, "dielectric constant κ": {"bar": "missed, with an error in a change of 37% (45% among films), against a bar of 15% and 90% for predicting no change", "least_change_taken_as_resolved": "57%"}, "Tauc gap": {"bar": "missed, with an error in a change of 23%, against a bar of 9% and 39% for predicting no change", "least_change_taken_as_resolved": "26%"}, "mean bond length": {"bar": "missed, with an error in a change of 2.7% among films, against a bar of 2% and 22% for predicting no change", "least_change_taken_as_resolved": "4%"}, "mean coordination number": {"bar": "missed, with an error in a change of 13% (15% among films), against a bar of 10% and 69% for predicting no change", "least_change_taken_as_resolved": "17%"}}}, "atoms_in_the_cell": {"La": 22, "O": 63, "Si": 15}, "density_g_per_cm3": 5.155, "youngs_modulus_gpa": 58.406, "mean_coordination": 6.081, "mean_bond_length_angstrom": 2.301, "formation_energy_ev_per_atom": -3.509, "bulk_modulus_gpa": 77.81, "shear_modulus_gpa": 21.24, "failures": [], "structure_from_the_learned_potential": {"cubic_cell_side_angstrom": 11.342, "positions_angstrom": {"La": [[6.931, 2.364, 7.117], [9.763, 2.696, 10.609], [0.53, 9.335, 3.608], [0.592, 1.73, 6.868], [0.994, 4.751, 1.375], [8.896, 6.56, 10.971], [0.905, 8.811, 8.024], [4.565, 10.287, 8.13], [8.02, 11.238, 3.191], [5.749, 1.885, 10.69], [7.79, 6.33, 5.726], [5.766, 7.944, 2.863], [0.235, 5.985, 5.446], [3.856, 0.233, 4.559], [8.293, 10.823, 9.008], [4.251, 5.434, 6.574], [0.235, 1.693, 3.048], [4.602, 5.935, 10.835], [1.632, 4.906, 8.969], [3.037, 10.511, 1.244], [8.336, 4.051, 2.457], [10.317, 9.995, 0.502]], "O": [[8.065, 6.629, 1.813], [4.475, 5.932, 2.023], [5.887, 1.468, 3.996], [7.56, 1.643, 9.282], [9.919, 8.485, 2.498], [10.348, 11.115, 2.519], [6.821, 9.916, 1.571], [8.338, 4.276, 0.202], [4.64, 2.943, 6.593], [5.876, 3.936, 9.596], [1.91, 7.641, 4.714], [10.489, 5.465, 9.588], [6.287, 5.405, 3.86], [6.159, 10.084, 4.601], [5.498, 3.509, 2.205], [3.214, 0.636, 6.827], [4.83, 1.309, 8.599], [2.824, 1.193, 10.543], [3.753, 5.947, 8.705], [5.457, 8.209, 0.241], [8.201, 3.803, 5.423], [1.947, 11.168, 3.084], [3.329, 9.386, 6.161], [10.878, 3.115, 5.156], [11.22, 10.969, 5.511], [10.641, 8.464, 5.6], [6.594, 11.085, 7.022], [2.081, 6.506, 11.046], [1.1, 6.715, 7.521], [9.462, 0.399, 10.756], [6.003, 10.533, 10.306], [1.027, 11.085, 0.065], [3.402, 3.757, 11.042], [6.471, 5.093, 7.317], [2.474, 2.774, 8.152], [9.053, 1.961, 3.795], [1.412, 8.65, 1.28], [6.95, 8.504, 6.777], [2.104, 4.494, 6.025], [8.399, 4.223, 8.686], [0.903, 3.197, 10.645], [1.963, 2.4, 1.493], [7.128, 1.694, 1.63], [9.158, 1.631, 6.527], [8.595, 10.263, 5.496], [2.224, 2.181, 4.651], [3.697, 9.197, 3.507], [9.7, 5.83, 7.008], [10.073, 9.879, 7.705], [4.585, 0.983, 1.752], [2.643, 10.148, 9.493], [11.086, 6.646, 0.814], [0.674, 0.404, 8.811], [8.062, 9.001, 10.764], [0.206, 8.384, 10.256], [7.827, 7.966, 3.994], [4.563, 7.255, 5.04], [10.892, 3.566, 8.012], [6.905, 6.314, 9.692], [1.315, 4.502, 3.6], [9.609, 6.065, 3.836], [3.881, 4.289, 4.138], [10.486, 3.335, 1.62]], "Si": [[6.572, 9.396, 0.037], [0.925, 7.57, 0.144], [9.328, 2.647, 5.262], [2.377, 3.783, 4.582], [10.097, 9.924, 6.086], [3.371, 8.335, 4.897], [1.699, 0.07, 9.973], [5.732, 1.888, 2.456], [8.95, 7.315, 3.002], [9.891, 4.813, 8.232], [6.897, 4.944, 8.881], [7.022, 9.873, 5.954], [5.0, 4.825, 3.069], [3.753, 2.009, 7.571], [2.301, 2.591, 11.269]]}}, "structure_relaxed_by_dft": {"cubic_cell_side_angstrom": 11.305, "positions_angstrom": {"La": [[6.899, 2.369, 7.08], [9.7, 2.698, 10.588], [0.551, 9.303, 3.587], [0.591, 1.711, 6.842], [0.953, 4.736, 1.368], [8.841, 6.548, 10.931], [0.931, 8.781, 7.971], [4.568, 10.231, 8.088], [8.018, 11.198, 3.183], [5.716, 1.889, 10.659], [7.743, 6.313, 5.706], [5.76, 7.916, 2.857], [0.217, 5.947, 5.415], [3.866, 0.244, 4.52], [8.264, 10.808, 8.965], [4.218, 5.42, 6.556], [0.252, 1.684, 3.031], [4.573, 5.926, 10.814], [1.619, 4.876, 8.943], [3.061, 10.438, 1.218], [8.287, 4.037, 2.463], [10.289, 9.962, 0.488]], "O": [[8.003, 6.653, 1.8], [4.458, 5.914, 2.016], [5.905, 1.493, 4.021], [7.542, 1.658, 9.257], [9.886, 8.488, 2.496], [10.323, 11.085, 2.499], [6.839, 9.889, 1.575], [8.266, 4.286, 0.215], [4.623, 2.933, 6.558], [5.84, 3.939, 9.58], [1.899, 7.571, 4.669], [10.457, 5.462, 9.567], [6.283, 5.384, 3.843], [6.129, 10.054, 4.569], [5.483, 3.49, 2.191], [3.218, 0.611, 6.791], [4.826, 1.305, 8.567], [2.845, 1.182, 10.521], [3.733, 5.947, 8.684], [5.41, 8.218, 0.273], [8.179, 3.807, 5.397], [1.951, 11.128, 3.053], [3.274, 9.297, 6.181], [10.856, 3.122, 5.144], [11.187, 10.951, 5.481], [10.629, 8.431, 5.572], [6.571, 11.077, 6.978], [2.049, 6.447, 11.016], [1.09, 6.679, 7.491], [9.461, 0.402, 10.688], [5.975, 10.529, 10.289], [1.032, 11.055, 0.073], [3.415, 3.743, 11.002], [6.435, 5.08, 7.286], [2.463, 2.751, 8.129], [9.036, 1.961, 3.778], [1.416, 8.614, 1.269], [6.884, 8.49, 6.771], [2.089, 4.47, 6.019], [8.358, 4.233, 8.673], [0.904, 3.169, 10.613], [1.98, 2.415, 1.507], [7.116, 1.679, 1.62], [9.125, 1.62, 6.506], [8.57, 10.221, 5.477], [2.208, 2.158, 4.651], [3.677, 9.166, 3.504], [9.653, 5.818, 6.981], [10.045, 9.846, 7.682], [4.57, 0.937, 1.816], [2.683, 10.083, 9.507], [11.016, 6.641, 0.823], [0.72, 0.358, 8.755], [8.032, 8.972, 10.713], [0.203, 8.359, 10.208], [7.807, 7.956, 4.001], [4.565, 7.218, 5.02], [10.844, 3.55, 7.989], [6.855, 6.333, 9.65], [1.311, 4.479, 3.579], [9.581, 6.042, 3.799], [3.875, 4.263, 4.132], [10.426, 3.312, 1.594]], "Si": [[6.549, 9.384, 0.044], [0.908, 7.537, 0.137], [9.306, 2.646, 5.249], [2.368, 3.761, 4.574], [10.077, 9.891, 6.061], [3.351, 8.284, 4.884], [1.725, 0.051, 9.945], [5.728, 1.872, 2.467], [8.92, 7.31, 2.988], [9.852, 4.806, 8.21], [6.853, 4.947, 8.856], [6.99, 9.848, 5.925], [4.985, 4.805, 3.061], [3.743, 1.989, 7.539], [2.31, 2.583, 11.243]]}}, "run_times": ["melt and quench on the learned potential PET-MAD-S 1.6 (with VASP's single points, to correct its pressure), 6 runs (100 to 103 atoms): 7,327 to 8,605 s each on 4 vCPUs (AMD EPYC).", "r²SCAN+rVV10 relaxation in VASP, 6 runs (100 to 103 atoms): 438 to 1,189 s each on 16 vCPUs (AMD EPYC, Intel Xeon).", "r²SCAN response to a field in VASP, 4 runs (100 to 103 atoms): 1,656 to 3,093 s each on 16 vCPUs (AMD EPYC, Intel Xeon).", "r²SCAN+rVV10 force constants in VASP, 4 runs (100 to 103 atoms): 832 to 1,421 s each on 16 vCPUs (AMD EPYC, Intel Xeon).", "r²SCAN+rVV10 elastic constants in VASP, 6 runs (100 to 103 atoms): 1,358 to 1,958 s each on 16 vCPUs (AMD EPYC, Intel Xeon).", "HSE06 levels in VASP, 4 runs (100 to 103 atoms): 349 to 474 s each on 16 vCPUs (AMD EPYC).", "r²SCAN optical spectrum in VASP, 4 runs (100 to 103 atoms): 1,130 to 1,817 s each on 16 vCPUs (AMD EPYC)."]}